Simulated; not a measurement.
{"formula": "PuBr2", "space_group": "P-3m1", "property": "relaxed structure and formation energy", "method": {"name": "r²SCAN+rVV10", "program": "dft", "known_error": "On compounds of Pa to Cm in our tests, with or without rVV10, it missed over 50 measured formation enthalpies by 0.07 to 0.08 eV per atom and 147 volumes by 2.2% on average."}, "notes": ["A learned potential took the relaxation's first steps, and DFT finished it. No distortion of lower symmetry was looked for, except any that an order of spins or orbitals brings, so the crystal may be unstable against one.", "The hull is built from a list of measured and predicted phases of these elements, in the same method. Most of those were relaxed by a learned potential and then loosely by DFT, which in a few left the potential's cell as it was.", "In our tests the cohesive energies of Th to Cm missed by up to 1 eV per atom.", "The density takes Pu's mass number as 244.", "A partly filled 5f shell has several states in r²SCAN, and a calculation can end in one that is up to 0.1 eV per atom above the lowest, with another gap and another ranking of the magnetic orders. In our tests, r²SCAN's volumes for metals with moments on plutonium ran from 6% too small to 10% too large. In our tests, r²SCAN put plutonium's dihalides, Pu₂Cl₅ and Pu₂Br₅ 50 to 150 meV per atom below mixtures of the metal and the trihalide. That is doubtful, since a study of the phase diagram of Pu and PuCl₃ found no lower chloride (Los Alamos report LADC-5728).", "The moments on plutonium are the spins alone, without the orbital moment, which opposes the spin and is usually as large or larger. The real moments on plutonium, and their order, may be quite different, and in many such metals they vanish. With five 5f electrons plutonium's real moment is about 1 μB at most, and with six it is zero, so a larger spin here doesn't mean a larger real moment.", "Plutonium has no stable isotope, so this crystal is radioactive.", "DFT can miss strong correlation in the 5f bands of plutonium, so the real states at the Fermi level may be quite different.", "Without a U, r²SCAN+rVV10 can turn an insulating oxide or halide with moments into a metal.", "r²SCAN+rVV10 can give a metal moments that are too large, or that the real one lacks, and can choose the wrong order."], "caution": "Some of these results are doubtful; see the notes after them.", "structure": {"cell": {"a": 3.907, "c": 6.898}, "sites": [["Pu", "1a", 0, 0, 0], ["Br", "2d", "1/3", "2/3", 0.2762]], "relaxed_in": "r²SCAN+rVV10", "before_relaxation": {"source": "a calculated one from the Alexandria database", "space_group": "P-3m1", "cell": {"a": 4.116, "c": 7.123}, "sites": [["Pu", "1a", 0, 0, 0], ["Br", "2d", "1/3", "2/3", 0.2485]]}}, "values": {"formation_energy_eV_per_atom": -1.779, "energy_above_hull_meV_per_atom": 37, "cohesive_energy_eV_per_atom": 4.0, "band_gap_eV": 0.0, "states_at_fermi_level_per_eV_per_atom": null, "unenhanced_sommerfeld_coefficient_mJ_per_K2_per_mol_of_atoms": null, "density_g_per_cm3": 7.35, "volume_Å3_per_atom": 30.4, "magnetic_order": "ferromagnetic", "kind_of_order_is_decided_in_this_method": false, "net_moment_μB_per_formula_unit": 6.0, "formation_energy_with_spin_orbit_eV_per_atom": -1.722, "band_gap_with_spin_orbit_eV": 0.0, "states_at_fermi_level_with_spin_orbit_per_eV_per_atom": null, "dimensions_of_bonding": 2, "is_polar": false, "nearest_neighbours_Å": {"Pu–Br": 2.95}, "neighbours": {"Pu": "6 Br at 2.95 Å [PuBr₆ octahedron, angles 83 to 97°]", "Br": "3 Pu at 2.95 Å"}, "shortest_distances_of_other_pairs_Å": {"Pu–Pu": 3.91}, "lowest_mixture_of_other_formulas": [{"formula": "Pu3Br7", "space_group": "P6_3mc", "share_of_atoms": 0.952, "formation_energy_eV_per_atom": -1.907, "structure_is_from": "Alexandria"}, {"formula": "Pu", "share_of_atoms": 0.048}], "energy_above_that_mixture_meV_per_atom": 37}, "notes_on_the_results": {"notes": ["The values with spin–orbit coupling rest on a further run, with no atom moved and the spins started along c. All the others leave it out. With Pa to Cm we haven't tested the coupling's effect on the formation energy against measurement, and it can differ much between functionals and between programs. The states vary steeply with energy near the Fermi level, so their average can be far from the density at that level itself.", "Through its 6 Br, Pu shares edges with 6 Pu.", "The strongest bonds, judged by their lengths, form layers, and the shortest contact between those is Br–Br at 3.82 Å.", "The formation energy is relative to distorted δ-Pu (not its usual form, antiferromagnetic in r²SCAN+rVV10, unlike the real metal) and solid Br₂.", "Another structure of this formula, one from the Materials Project in space group P4_2/mnm, lies 29 meV per atom above the crystal.", "The magnetic order is undecided, since the lowest states are too close to rank with confidence.", "No value is given for the states at the Fermi level or the Sommerfeld coefficient, since the states vary too steeply with energy there for an average to describe them."]}, "run_times": {"relaxation_and_ground_state": ["The learned potential PET-OMat, first guess at the structure, which DFT may not use (3 atoms): 11 s on 4 vCPUs (AMD EPYC).", "r²SCAN+rVV10 single point, 10 runs (spin-polarised): from 19 s to 53 s (both of those: 3 atoms, 243 k-points, light settings) on 4 vCPUs (Intel Xeon), summing to 5.6 min.", "r²SCAN+rVV10 single point, 7 runs (spin-polarised, light settings): from 32 s (12 atoms, 144 k-points) to 67 s (6 atoms, 288 k-points) on 16 vCPUs (Intel Xeon), summing to 5.9 min.", "r²SCAN+rVV10 relaxation, 4 runs (spin-polarised): from 40 s (3 atoms, 450 k-points, 5 steps) to 2.3 min (6 atoms, 1,445 k-points, 5 steps) on 16 vCPUs (Intel Xeon), summing to 5.6 min.", "r²SCAN+rVV10 single point with band energies, 3 runs (3 atoms, 2,890 k-points, spin-polarised): from 27 s (bands at 15 k-points) to 41 s (bands at 320 k-points) on 16 vCPUs, summing to 96 s.", "r²SCAN+rVV10 single point with density of states (3 atoms, 1,944 k-points, spin-polarised): 22 s on 16 vCPUs (Intel Xeon).", "r²SCAN+rVV10+SOC single point with density of states (3 atoms, 1,944 k-points): 1.8 min on 16 vCPUs (Intel Xeon).", "Together these used 4.5 vCPU-hours."]}}